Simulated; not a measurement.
{"formula": "FeInO", "space_group": "P4/mmm", "property": "orbital make-up of the electronic states", "method": {"name": "r²SCAN+rVV10, with Löwdin's projections of the states", "program": "our DFT code", "known_error": "In our tests on 61 crystals, our DFT code and VASP agreed within 0.05 eV on a centre and 1 point on a share nine times in ten, but another choice of orbitals often changes a share by 10 to 60% of itself, and typically moves a centre by 0.1 eV, or by 0.3 for an early metal's d and 0.7 for a metal's p."}, "notes": ["Our DFT code projects the states on free atoms' orbitals, made orthogonal by Löwdin's method, and our own script averages over energy, so counts and shares are approximate.", "A shell's centre is the mean energy of the middle 80% of its filled states, over all its element's atoms, and its marks are the means around their 10% and 90% points. Its count includes its share of the bonds, so a formally empty shell has one too.", "What a shell has below the lowest energy that is counted, as in the 2s bands of N, O and F, is left out, so its count can be short.", "Energies are from the Fermi level, and states are counted down to −12 eV, or −17 for In 5s. A shell may have gaps between its marks, so its centre is a mean and needn't be a level. Weight in a distant band can pull a mark far out, and the centre too.", "Densities of states are of both spins, and are converged to about 5%, except beside narrow peaks and in dips. Those at the Fermi level are averaged over about 0.1 eV, so beside a steep edge they take in its tail.", "The rest of the states lies in shells that aren't named, such as most elements' outer s, or in no orbital, as between the atoms. Most metals' empty p shells aren't projected on, so their neighbours' counts and shares take in part of that weight.", "These states are calculated without spin–orbit coupling, which would split In 5p.", "The remaining notes are on the crystal's structure and ground state.", "Without a U, r²SCAN+rVV10 can turn an insulating oxide or halide with moments into a metal.", "r²SCAN+rVV10 can give a metal moments that are too large, or that the real one lacks, and can choose the wrong order."], "caution": "The crystal's structure or ground state is in some doubt; see the notes after the results.", "values": {"filled_shells": {"Fe 3d": {"electrons_per_atom": 6.2, "centre_eV": -4.05, "lower_mark_eV": -6.7, "upper_mark_eV": -1.3}, "In 5s": {"electrons_per_atom": 1.2, "centre_eV": -5.49, "lower_mark_eV": -8.6, "upper_mark_eV": -1.6}, "In 5p": {"electrons_per_atom": 1.8, "centre_eV": -3.29, "lower_mark_eV": -7.4, "upper_mark_eV": -0.4}, "O 2p": {"electrons_per_atom": 5.1, "centre_eV": -5.41, "lower_mark_eV": -7.7, "upper_mark_eV": -2.5}}, "states_at_the_fermi_level_per_eV_per_atom": 0.38, "mean_states_per_eV_per_atom_in_ranges_from_the_fermi_level": {"−1.5 to 0 eV": 0.4, "−0.3 to 0 eV": 0.37, "0 to 0.3 eV": 0.44, "0 to 1.5 eV": 0.81}, "shares_at_the_fermi_level_percent": {"In 5p": 48, "Fe 3d": 34, "O 2p": 9, "In 5s": 6, "the rest": 3}, "states_at_the_fermi_level_per_eV_per_atom_of_its_element": {"Fe 3d": 0.4, "In 5s": 0.064, "In 5p": 0.55, "O 2p": 0.1}}, "structure": {"cell": {"a": 2.86, "c": 6.112}, "sites": [["Fe", "1a", 0, 0, 0], ["In", "1b", 0, 0, 0.5], ["O", "1c", 0.5, 0.5, 0]], "relaxed_in": "r²SCAN+rVV10", "starting_structure": "a calculated one from the Alexandria database"}, "ground_state": {"method": "r²SCAN+rVV10", "program": "our DFT code", "energy_above_hull_meV_per_atom": 396, "magnetic_order": "antiferromagnetic"}, "notes_on_the_results": {"notes": ["Within 1.5 eV of the Fermi level the density of states, per eV and atom and averaged over about 0.1 eV, is highest (1.32) at +1.20 eV. Within 1.5 eV of the Fermi level it is lowest (0.26) at −0.45 eV.", "The remaining notes are on the crystal's structure and ground state.", "The crystal's strongest bonds, judged by their lengths, formed layers before its relaxation, and now form a three-dimensional network.", "In its magnetic order, a distortion shifts atoms by up to 0.02 Å, which is averaged out in the structure that is given."]}, "run_times": {"this_property": ["Our DFT code, r²SCAN+rVV10 single point with density of states (12 atoms, 300 k-points, 1,472-point k-mesh for the density of states, spin-polarised): 24 s on 16 vCPUs (AMD EPYC)."]}}